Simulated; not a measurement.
{"formula": "Na4Y3UTe8", "space_group": "R-3m", "property": "effective masses", "method": {"name": "r²SCAN+rVV10 without spin–orbit coupling or phonons, as the bare bands' conductivity masses, averaged over each edge's carriers at 300 K", "program": "The DFT code and BoltzTraP2 26.3.1", "known_error": "We have no test on magnets or on bands as narrow as its holes', whose masses depend strongly on the functional, and whose real carriers often hop as small polarons."}, "notes": ["A carrier's mass is the harmonic mean over directions.", "The distance to the next band is the least at one k-point, among the states within 0.1 eV of the edge.", "The masses are averaged over magnetic domains.", "The moments are held in their order, which a real crystal may have lost at 300 K. Another order, even of nearly the same energy, can halve or double a heavy mass.", "Values are capped at 50 mₑ. A heavier mass is only rough, and the interpolation's noise can make it far too light.", "The calculated cell is nearly 8 copies of a smaller one. That folds the bands, so the next band can be the same one, brought from another wavevector.", "In reality an actinide's 5f bands are much changed by spin–orbit coupling and by correlation, which are left out, so the figures for any edge that is made of them are only a rough guide.", "The remaining notes are on the crystal's structure and ground state.", "A partly filled 5f shell has several states in r²SCAN, and a calculation can end in one that is up to 0.1 eV per atom above the lowest, with another gap and another ranking of the magnetic orders.", "The ground state's moments on uranium are the spins alone, without the orbital moments that spin–orbit coupling brings. The real moments on uranium, and their order, may be quite different, or they may vanish.", "The ground state's band edges weren't searched for again with spin–orbit coupling, so its gap with that may be too wide. The ground state's two gaps alone don't show whether spin–orbit coupling has inverted the bands.", "With spin–orbit coupling a gap in r²SCAN+rVV10 is usually too narrow, unless the bands are inverted, so it needn't be nearer the real one than the gap without.", "r²SCAN+rVV10 can choose the wrong magnetic order, or give one to a crystal that really has none."], "caution": "Some of these results are doubtful; see the notes after them.", "structure": {"cell": {"a": 8.854, "c": 22.301}, "sites": [["Na", "3a", 0, 0, 0], ["Na", "9e", 0.5, 0, 0], ["Y", "9d", 0.5, 0, 0.5], ["U", "3b", 0, 0, 0.5], ["Te", "6c", 0, 0, 0.245], ["Te", "18h", 0.1636, 0.8364, 0.0872]], "relaxed_in": "r²SCAN+rVV10", "starting_structure": "a calculated one from the Alexandria database"}, "values": {"electron_mass_mₑ": 0.5, "electron_masses_by_direction_mₑ": {"in the ab plane": 0.44, "along c": 0.67}, "electron_density_of_states_mass_mₑ": 1.0, "effective_density_of_conduction_states_at_300_K_per_cm3": 2.7e+19, "distance_to_the_next_conduction_band_of_its_spin_eV": 0.0, "hole_mass_mₑ": 41, "hole_masses_by_direction_mₑ": {"in the ab plane": 31, "along c": "over 50"}, "hole_density_of_states_mass_mₑ": 15, "effective_density_of_valence_states_at_300_K_per_cm3": 1.5e+21, "distance_to_the_next_valence_band_of_its_spin_eV": 0.0}, "ground_state": {"method": "r²SCAN+rVV10", "program": "dft", "energy_above_hull_meV_per_atom": 3, "magnetic_order": "antiferromagnetic", "kind_of_order_is_decided_in_this_method": false}, "notes_on_the_results": {"notes": ["Spin–orbit coupling, which is left out, takes much of r²SCAN+rVV10's gap, so the real masses may be far from these, and even several times lighter.", "Holes: 31.2 mₑ in the ab plane and 100 along c, with a harmonic mean of 40.7. Their density-of-states mass, with all bands and valleys, is 15.3 mₑ. At the edge's own wavevector, the next band of its spin lies 0.03 eV lower. Among the states within 0.1 eV of the edge, that vertical distance falls to zero.", "The gap of these bands, 0.40 eV, is well under HSE06's, 1.30, so their edges may be other states than the real ones, or have other shapes.", "The remaining notes are on the crystal's structure and ground state.", "In r²SCAN+rVV10, a gap as narrow as this crystal's is often half the real one, or less."]}, "run_times": {"this_property": ["r²SCAN+rVV10 single point with band energies, 6 runs (32 atoms, 36 k-points, spin-polarised): from 6.6 min (bands at 22 k-points) to 30 min (bands at 320 k-points) on 32 vCPUs, summing to 2.1 h.", "BoltzTraP2, band interpolation and Boltzmann transport (32 atoms, 14 bands, 664 irreducible k-points): 13 s on 4 vCPUs (AMD EPYC).", "Together these used 67 vCPU-hours."]}}